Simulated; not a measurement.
{"formula": "Ca(BH4)2", "space_group": "P4_2/m", "property": "infrared spectrum", "method": {"name": "r²SCAN, from the harmonic vibrations at Γ and the Born charges", "program": "dft", "known_error": "In our tests of r²SCAN on 200 measured infrared and Raman lines of 41 crystals, half of the frequencies were within 1.6% and nine in ten within 7%, soft ones worst, but no intensity was compared with a measurement."}, "notes": ["By symmetry, the optical modes are 9Ag + 9Bg + 6Eg, seen in Raman spectra alone; 6Au + 10Eu, seen in infrared spectra alone; and 7Bu, seen in neither.", "Only a few kinds of bond are examined in naming a mode's motion, so it may also stretch others.", "The lines are at their harmonic, transverse frequencies. Stability away from Γ wasn't calculated. Intensities are areas, averaged over directions and for a mole of the formula as it's written. A relative one has the largest as 100, and is null where symmetry forbids the line. Brackets give the direction of the field that is absorbed. Only the main shares of the kinetic energy are given.", "The remaining notes are on the crystal's structure and ground state.", "The gap in r²SCAN is typically 20 to 30% too narrow, by our tests."], "caution": "Some of these results are doubtful; see the notes after them.", "values": {"infrared_active_lines": 16, "strongest_line_cm-1": 2440, "its_intensity_km_per_mol": 980, "total_intensity_km_per_mol": 3879, "highest_polar_longitudinal_frequency_cm-1": 2477, "lines": [{"frequency_cm-1": 93, "symmetry": "Bu", "relative_intensity": null, "raman_active": false, "kinetic_energy": "Ca 78%"}, {"frequency_cm-1": 106, "symmetry": "Eu (⊥ c)", "relative_intensity": 20, "raman_active": false, "kinetic_energy": "Ca 61%, B 24%, H 16%"}, {"frequency_cm-1": 148, "symmetry": "Bg", "relative_intensity": null, "raman_active": true, "kinetic_energy": "B 75%, H 25%", "motion": "shifts BH₄ groups"}, {"frequency_cm-1": 179, "symmetry": "Ag", "relative_intensity": null, "raman_active": true, "kinetic_energy": "B 63%, H 37%", "motion": "shifts BH₄ groups"}, {"frequency_cm-1": 179, "symmetry": "Au (∥ c)", "relative_intensity": 30, "raman_active": false, "kinetic_energy": "B 36%, Ca 36%, H 28%"}, {"frequency_cm-1": 182, "symmetry": "Eg", "relative_intensity": null, "raman_active": true, "kinetic_energy": "B 60%, H 40%", "motion": "shifts BH₄ groups"}, {"frequency_cm-1": 196, "symmetry": "Eu (⊥ c)", "relative_intensity": 13, "raman_active": false, "kinetic_energy": "Ca 56%, B 29%"}, {"frequency_cm-1": 220, "symmetry": "Bu", "relative_intensity": null, "raman_active": false, "kinetic_energy": "H 98%", "motion": "turns BH₄ groups"}, {"frequency_cm-1": 233, "symmetry": "Bu", "relative_intensity": null, "raman_active": false, "kinetic_energy": "B 45%, H 35%, Ca 20%", "motion": "shifts BH₄ groups"}, {"frequency_cm-1": 234, "symmetry": "Ag", "relative_intensity": null, "raman_active": true, "kinetic_energy": "B 77%, H 23%", "motion": "shifts BH₄ groups"}, {"frequency_cm-1": 242, "symmetry": "Eg", "relative_intensity": null, "raman_active": true, "kinetic_energy": "H 92%", "motion": "turns BH₄ groups"}, {"frequency_cm-1": 244, "symmetry": "Au (∥ c)", "relative_intensity": 6, "raman_active": false, "kinetic_energy": "H 88%", "motion": "turns BH₄ groups"}, {"frequency_cm-1": 279, "symmetry": "Eu (⊥ c)", "relative_intensity": 26, "raman_active": false, "kinetic_energy": "B 62%, H 22%, Ca 16%", "motion": "shifts BH₄ groups"}, {"frequency_cm-1": 331, "symmetry": "Bg", "relative_intensity": null, "raman_active": true, "kinetic_energy": "B 69%, H 31%", "motion": "shifts BH₄ groups"}, {"frequency_cm-1": 428, "symmetry": "Bu", "relative_intensity": null, "raman_active": false, "kinetic_energy": "H 83%, B 17%", "motion": "turns BH₄ groups"}, {"frequency_cm-1": 441, "symmetry": "Eg", "relative_intensity": null, "raman_active": true, "kinetic_energy": "H 93%", "motion": "turns BH₄ groups"}, {"frequency_cm-1": 451, "symmetry": "Au (∥ c)", "relative_intensity": 0, "raman_active": false, "kinetic_energy": "H 98%", "motion": "turns BH₄ groups"}, {"frequency_cm-1": 470, "symmetry": "Eu (⊥ c)", "relative_intensity": 9, "raman_active": false, "kinetic_energy": "H 87%", "motion": "turns BH₄ groups"}, {"frequency_cm-1": 582, "symmetry": "Bg", "relative_intensity": null, "raman_active": true, "kinetic_energy": "H 91%", "motion": "turns BH₄ groups"}, {"frequency_cm-1": 594, "symmetry": "Ag", "relative_intensity": null, "raman_active": true, "kinetic_energy": "H 88%", "motion": "turns BH₄ groups"}, {"frequency_cm-1": 1065, "symmetry": "Eu (⊥ c)", "relative_intensity": 6, "raman_active": false, "kinetic_energy": "H 83%, B 17%", "motion": "bends BH₄ groups"}, {"frequency_cm-1": 1071, "symmetry": "Bg", "relative_intensity": null, "raman_active": true, "kinetic_energy": "H 85%, B 15%", "motion": "bends BH₄ groups"}, {"frequency_cm-1": 1073, "symmetry": "Ag", "relative_intensity": null, "raman_active": true, "kinetic_energy": "H 85%, B 15%", "motion": "bends BH₄ groups"}, {"frequency_cm-1": 1113, "symmetry": "Au (∥ c)", "relative_intensity": 15, "raman_active": false, "kinetic_energy": "H 84%, B 16%", "motion": "bends BH₄ groups"}, {"frequency_cm-1": 1122, "symmetry": "Eg", "relative_intensity": null, "raman_active": true, "kinetic_energy": "H 85%", "motion": "bends BH₄ groups"}, {"frequency_cm-1": 1133, "symmetry": "Bu", "relative_intensity": null, "raman_active": false, "kinetic_energy": "H 86%", "motion": "bends BH₄ groups"}, {"frequency_cm-1": 1206, "symmetry": "Eu (⊥ c)", "relative_intensity": 24, "raman_active": false, "kinetic_energy": "H 86%", "motion": "bends BH₄ groups"}, {"frequency_cm-1": 1206, "symmetry": "Ag", "relative_intensity": null, "raman_active": true, "kinetic_energy": "H 87%", "motion": "bends BH₄ groups"}, {"frequency_cm-1": 1220, "symmetry": "Bg", "relative_intensity": null, "raman_active": true, "kinetic_energy": "H 88%", "motion": "bends BH₄ groups"}, {"frequency_cm-1": 1266, "symmetry": "Eu (⊥ c)", "relative_intensity": 0, "raman_active": false, "kinetic_energy": "H 100%", "motion": "bends BH₄ groups"}, {"frequency_cm-1": 1276, "symmetry": "Ag", "relative_intensity": null, "raman_active": true, "kinetic_energy": "H 100%", "motion": "bends BH₄ groups"}, {"frequency_cm-1": 1281, "symmetry": "Bg", "relative_intensity": null, "raman_active": true, "kinetic_energy": "H 100%", "motion": "bends BH₄ groups"}, {"frequency_cm-1": 1302, "symmetry": "Bu", "relative_intensity": null, "raman_active": false, "kinetic_energy": "H 99%", "motion": "bends BH₄ groups"}, {"frequency_cm-1": 1310, "symmetry": "Eg", "relative_intensity": null, "raman_active": true, "kinetic_energy": "H 99%", "motion": "bends BH₄ groups"}, {"frequency_cm-1": 1318, "symmetry": "Au (∥ c)", "relative_intensity": 12, "raman_active": false, "kinetic_energy": "H 99%", "motion": "bends BH₄ groups"}, {"frequency_cm-1": 2374, "symmetry": "Bg", "relative_intensity": null, "raman_active": true, "kinetic_energy": "H 99%", "motion": "stretches B–H"}, {"frequency_cm-1": 2375, "symmetry": "Eu (⊥ c)", "relative_intensity": 11, "raman_active": false, "kinetic_energy": "H 99%", "motion": "stretches B–H symmetrically"}, {"frequency_cm-1": 2380, "symmetry": "Ag", "relative_intensity": null, "raman_active": true, "kinetic_energy": "H 99%", "motion": "stretches B–H symmetrically"}, {"frequency_cm-1": 2380, "symmetry": "Au (∥ c)", "relative_intensity": 96, "raman_active": false, "kinetic_energy": "H 91%", "motion": "stretches B–H antisymmetrically"}, {"frequency_cm-1": 2395, "symmetry": "Eg", "relative_intensity": null, "raman_active": true, "kinetic_energy": "H 91%", "motion": "stretches B–H antisymmetrically"}, {"frequency_cm-1": 2405, "symmetry": "Bu", "relative_intensity": null, "raman_active": false, "kinetic_energy": "H 91%", "motion": "stretches B–H antisymmetrically"}, {"frequency_cm-1": 2440, "symmetry": "Eu (⊥ c)", "relative_intensity": 100, "raman_active": false, "kinetic_energy": "H 91%", "motion": "stretches B–H antisymmetrically"}, {"frequency_cm-1": 2462, "symmetry": "Ag", "relative_intensity": null, "raman_active": true, "kinetic_energy": "H 91%", "motion": "stretches B–H antisymmetrically"}, {"frequency_cm-1": 2464, "symmetry": "Bg", "relative_intensity": null, "raman_active": true, "kinetic_energy": "H 91%", "motion": "stretches B–H antisymmetrically"}, {"frequency_cm-1": 2465, "symmetry": "Eu (⊥ c)", "relative_intensity": 30, "raman_active": false, "kinetic_energy": "H 91%", "motion": "stretches B–H antisymmetrically"}, {"frequency_cm-1": 2484, "symmetry": "Ag", "relative_intensity": null, "raman_active": true, "kinetic_energy": "H 91%", "motion": "stretches B–H antisymmetrically"}, {"frequency_cm-1": 2489, "symmetry": "Bg", "relative_intensity": null, "raman_active": true, "kinetic_energy": "H 91%", "motion": "stretches B–H antisymmetrically"}]}, "structure": {"cell": {"a": 6.685, "c": 4.373}, "sites": [["Ca", "2c", 0, 0.5, 0], ["B", "4j", 0.2792, 0.1844, 0], ["H", "4j", 0.0981, 0.1734, 0], ["H", "4j", 0.3336, 0.0111, 0], ["H", "8k", 0.2733, 0.6599, 0.2742]], "relaxed_in": "r²SCAN", "starting_structure": "a calculated one from the Materials Project"}, "ground_state": {"method": "r²SCAN", "program": "dft", "energy_above_hull_meV_per_atom": 9, "magnetic_order": "none"}, "notes_on_the_results": {"notes": ["The second strongest line, at 2380 cm⁻¹, is 96% as strong as the strongest, so a small error could make them change places.", "The Born charges, as means over directions and each element's atoms, are 2.36 for Ca, 0.11 for B and −0.32 for H. A line's dipole needn't follow from the mean Born charges, since their principal values run from −0.64 to −0.07 for H.", "The remaining notes are on the crystal's structure and ground state.", "The crystal's relaxation began in space group P-4 with 22 atoms in the primitive cell, and ended within 0.03 Å of the higher symmetry of space group P4_2/m.", "The crystal lies 9 meV per atom above another structure of this formula, one from the Materials Project in space group Fddd."]}, "run_times": {"this_property": ["r²SCAN DFPT Γ-point phonons, permittivity and Born charges with their ground state (22 atoms, 48 k-points, further k-points of its own for the field's response): 28 s on 16 vCPUs (Intel Xeon)."]}}